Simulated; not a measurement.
{"formula": "K4CdZnGe2", "space_group": "C2/m", "property": "orbital make-up of the electronic states", "method": {"name": "r²SCAN, with Löwdin's projections of the states", "program": "our DFT code", "known_error": "In our tests on 61 crystals, our DFT code and VASP agreed within 0.05 eV on a centre and 1 point on a share nine times in ten, but another choice of orbitals often changes a share by 10 to 60% of itself, and typically moves a centre by 0.1 eV, or by 0.3 for an early metal's d and 0.7 for a metal's p."}, "notes": ["Our DFT code projects the states on free atoms' orbitals, made orthogonal by Löwdin's method, and our own script averages over energy, so counts and shares are approximate.", "A shell's centre is the mean energy of the middle 80% of its filled states, over all its element's atoms, and its marks are the means around their 10% and 90% points. Its count includes its share of the bonds, so a formally empty shell has one too.", "In our tests against measurement (in arXiv:1505.05245 and arXiv:2007.11150), r²SCAN put the d states of Zn and Cd 1.6 to 3.2 eV too high.", "Energies are from the valence-band top, and states are counted down to −17 eV. A shell may have gaps between its marks, so its centre is a mean and needn't be a level. Weight in a distant band can pull a mark far out, and the centre too.", "The shares of the highest filled and the lowest empty state are means over any states that are degenerate with them. Those within 0.3 eV can differ, since a flatter band nearby can outweigh that state."], "caution": "Some of these results are doubtful; see the notes after them.", "values": {"filled_shells": {"K 3p": {"electrons_per_atom": 6.0, "centre_eV": -15.37, "lower_mark_eV": -15.5, "upper_mark_eV": -15.2}, "Cd 4d": {"electrons_per_atom": 10.0, "centre_eV": -9.03, "lower_mark_eV": -9.5, "upper_mark_eV": -8.6}, "Zn 3d": {"electrons_per_atom": 10.0, "centre_eV": -7.12, "lower_mark_eV": -7.4, "upper_mark_eV": -6.9}, "Ge 4s": {"electrons_per_atom": 1.7, "centre_eV": -7.51, "lower_mark_eV": -9.4, "upper_mark_eV": -3.8}, "Ge 4p": {"electrons_per_atom": 4.0, "centre_eV": -1.28, "lower_mark_eV": -3.5, "upper_mark_eV": -0.4}}, "shares_within_0.3_eV_of_the_valence_band_top_percent": {"Ge 4p": 83, "Zn 3d": 1, "Cd 4d": 1, "the rest": 16}, "shares_within_0.3_eV_of_the_conduction_band_bottom_percent": {"Ge 4p": 18, "the rest": 81}, "shares_of_the_highest_filled_state_percent": {"Ge 4p": 90, "Zn 3d": 1, "Cd 4d": 1, "the rest": 9}, "shares_of_the_lowest_empty_state_percent": {"Ge 4p": 18, "Ge 4s": 1, "the rest": 81}}, "structure": {"cell": {"a": 7.998, "b": 10.484, "c": 6.16, "beta": 91.17}, "sites": [["K", "8j", 0.1403, 0.3301, 0.7487], ["Cd", "2a", 0, 0, 0], ["Zn", "2c", 0, 0, 0.5], ["Ge", "4i", 0.2463, 0, 0.734]], "relaxed_in": "r²SCAN", "starting_structure": "a calculated one from the Open Quantum Materials Database"}, "ground_state": {"method": "r²SCAN", "program": "our DFT code", "energy_above_hull_meV_per_atom": 2, "magnetic_order": "none"}, "notes_on_the_results": {"notes": ["The highest energy at which K 3p holds most of the states is −15.19 eV, and the next band begins 5.35 eV above that.", "The rest of the states lies in shells that aren't named, such as most elements' outer s, or in no orbital, as between the atoms. At the conduction-band bottom it is so large that the named shells are a poor description. Most metals' empty p shells aren't projected on, so their neighbours' counts and shares take in part of that weight.", "The remaining notes are on the crystal's structure and ground state.", "In r²SCAN, a gap as narrow as this crystal's is often half the real one, or less."]}, "run_times": {"this_property": ["Our DFT code, r²SCAN single point with density of states (8 atoms, 5×5×5 k-mesh, 9×9×9 k-mesh for the density of states): 25 s on 16 vCPUs (Intel Xeon)."]}}